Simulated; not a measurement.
{"formula": "VPt5P", "space_group": "P4/mmm", "property": "electric field gradients and quadrupole couplings", "method": {"name": "r²SCAN", "program": "dft", "known_error": "In our tests on 74 crystals, none a known magnet or with a U, 83 quadrupole couplings lay typically 10% from the measured ones, but small ones can be far off, and in four salts with nearly degenerate d orbitals Fe's Mössbauer splittings were mostly 1.6 to 3 times too large."}, "notes": ["The gradients are for atoms at rest. Vzz is the tensor's principal value of largest size. A coupling is the size of eQVzz/h, for the isotope's tabulated quadrupole moment Q (Stone, IAEA, INDC(NDS)-0833, 2021). A site's number counts its element's sites in the structure's order.", "Spin–orbit coupling is left out, which can move the gradients at and beside Pt. In our tests it moved some heavy elements' by next to nothing, and Bi's in Bi₂Se₃ by over half.", "The gradients are those of the magnetic state, whose order, uneven filling of the orbitals or slight distortion can give a site a gradient or an asymmetry that the structure's symmetry forbids. Where it makes a site's atoms differ, the largest is given. An NQR line leaves out the hyperfine field of that order, which would split it.", "The remaining notes are on the crystal's structure and ground state.", "r²SCAN can give a metal moments that are too large, or that the real one lacks, and can choose the wrong order."], "caution": "Some of these results are doubtful; see the notes after them.", "values": {"sites": {"V": {"Vzz_1e21_V_per_m2": 1.93, "asymmetry": 0.0, "Vzz_axis": "along c", "isotope": "51V", "quadrupole_coupling_size_MHz": 2.43, "highest_NQR_line_MHz": 0.52}, "Pt1": {"Vzz_1e21_V_per_m2": null}, "Pt2": {"Vzz_1e21_V_per_m2": null}, "P": {"Vzz_1e21_V_per_m2": 1.49, "asymmetry": 0.0}}}, "structure": {"cell": {"a": 3.919, "c": 6.876}, "sites": [["V", "1a", 0, 0, 0], ["Pt", "1c", 0.5, 0.5, 0], ["Pt", "4i", 0, 0.5, 0.2886], ["P", "1d", 0.5, 0.5, 0.5]], "relaxed_in": "r²SCAN", "starting_structure": "a calculated one from the Alexandria database"}, "ground_state": {"method": "r²SCAN", "program": "dft", "energy_above_hull_meV_per_atom": 0, "magnetic_order": "ferromagnetic"}, "notes_on_the_results": {"notes": ["In 10²¹ V/m², Vzz comes out as +1.76 (asymmetry 0.00) at Pt1 and +4.66 (asymmetry 0.22) at Pt2. That isn't given as a value, since it's what is left of large parts that cancel, on which our codes have disagreed.", "At V, a coarser mesh of k-points changes the gradient by 6%.", "By Löwdin's projections, V's d orbitals hold 3.72 electrons, and dxy + dx²−y² − (dxz + dyz)/2 − dz² is +0.14, with z along the axis of Vzz. These counts move charge from anions to cations, so they compare only between sites with like neighbours, and to about 0.03 electron. A positive imbalance makes Vzz more positive, but uneven p orbitals, which aren't counted, often outweigh it.", "At P, a coarser mesh of k-points may change the gradient by up to a quarter, or by 0.04 × 10²¹ V/m² where it is small."]}, "run_times": {"this_property": ["r²SCAN single point with electric field gradients, 2 runs (7 atoms, spin-polarised): 38 s (1,728 k-points) and 70 s (3,600 k-points) on 16 vCPUs (AMD EPYC).", "r²SCAN single point (7 atoms, 968 k-points, spin-polarised): 62 s on 4 vCPUs (AMD EPYC).", "Together these used 33 vCPU-minutes."]}}